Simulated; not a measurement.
{"formula": "Li5SbS4", "space_group": "Immm", "property": "refractive index and optical absorption", "method": {"name": "r²SCAN by independent particles, moved to HSE06's gap, without excitons, local fields, phonons or spin–orbit coupling", "program": "dft", "known_error": "In our tests on 54 crystals with direct gaps over 1.2 eV, it missed the refractive index measured below the gap by 3% on average, while Abbe numbers were about a quarter too high, and absorption near the edge was often only half the measured."}, "notes": ["If p, d or f levels of Sb form a band edge, spin–orbit coupling mixes them, which can brighten a weak or forbidden transition, though not one that parity forbids, and can shrink the spread between polarisations.", "The onsets share the error of HSE06's gap. In our tests on 150 semiconductors to which it gave 1 to 4 eV, HSE06 missed the measured gap by 0.3 eV on average, and was up to about 1 eV too narrow in ionic ones.", "Coordinates of k are in the reciprocal axes of the conventional cell.", "The remaining notes are on the crystal's structure and ground state.", "The gap in r²SCAN is typically 20 to 30% too narrow, by our tests."], "caution": "Some of these results are doubtful; see the notes after them.", "values": {"refractive_index_at_long_wavelengths": 2.54, "electronic_permittivity": 6.45, "refractive_index_at_589_nm": 2.86, "refractive_index_at_589_nm_by_polarisation": {"along a": 2.88, "along b": 2.94, "along c": 2.76}, "birefringence_at_long_wavelengths": 0.093, "birefringence_at_589_nm": 0.179, "abbe_number": null, "onset_of_direct_absorption_at_1_per_μm_eV": 2.27, "onset_above_band_gap_eV": 0.38, "onset_of_direct_absorption_at_10_per_μm_eV": 3.05, "direct_absorption_at_589_nm_per_μm": 0, "efficiency_of_an_ideal_solar_cell_0.5_μm_thick_by_direct_absorption_percent": 13.4}, "structure": {"cell": {"a": 3.896, "b": 7.14, "c": 13.35}, "sites": [["Li", "2a", 0, 0, 0], ["Li", "8l", 0, 0.2095, 0.3216], ["Sb", "2d", 0.5, 0, 0.5], ["S", "4h", 0, 0.2686, 0.5], ["S", "4j", 0.5, 0, 0.2886]], "relaxed_in": "r²SCAN", "starting_structure": "a calculated one from the Alexandria database"}, "ground_state": {"method": "r²SCAN", "program": "dft", "energy_above_hull_meV_per_atom": 78, "magnetic_order": "none"}, "notes_on_the_results": {"notes": ["Every transition is moved up by 0.35 eV, which makes the least direct gap 2.27 eV, as in HSE06. The band gap in HSE06 is 1.89 eV, and without phonons nothing is absorbed between the two.", "The transition across r²SCAN's least direct gap, at the zone-boundary point k = (0, 0.5, 0.5), is weak: its Kane energy 2|p|²/m is 0.78 eV, as a mean over polarisations (0.00 along a, 2.2 along b and 0.12 along c). The first transition at that point whose mean Kane energy is 1 eV or more lies 1.55 eV higher.", "Some polarisation reaches 1 per μm at 2.27 eV, and at 2.89 eV all of them do, a spread of 0.62 eV. By axis, it is first reached at 2.89 eV along a, 2.27 eV along b and 2.71 eV along c.", "Up to 9 eV, the mean ε₂, smoothed by 0.1 eV, has 5 peaks, of which the lowest in energy and the most prominent are 1.1 at 2.5 eV, 9.5 at 3.8 eV, 9.3 at 4.3 eV and 11 at 5.1 eV.", "The mean index rises by 0.1974 from 656 to 486 nm, for an Abbe number of 9.4, which doesn't count, since the crystal absorbs at or near those wavelengths.", "Sunlight (AM1.5G) offers 17.3 mA/cm² above the band gap of 1.89 eV, of which a film 500 nm thick on a mirror, with no reflection at its front, absorbs 9.3 by direct transitions. With only the radiative loss of a perfect absorber with that gap, a film's efficiency would be 13.4%. With so indirect a gap a real film also absorbs with a phonon's help, as silicon does, and could be far more efficient.", "Spin–orbit coupling, which is left out, narrows the least direct gap by 0.06 eV, and may move the onsets by as much.", "The remaining notes are on the crystal's structure and ground state.", "Another structure of this formula, one from the Materials Project in space group Cmc2_1, lies 21 meV per atom below the crystal."]}, "run_times": {"this_property": ["HSE06 single point with band energies (10 atoms, 48 k-points, bands at 3 k-points): 12 s on 16 vCPUs (Intel Xeon).", "r²SCAN single point with independent-particle optics (10 atoms, 96 k-points, 48-point k-mesh for the optics, 64 bands, k·p interpolation between the k-points): 46 s on 4 vCPUs (Intel Xeon).", "r²SCAN single point with independent-particle optics (10 atoms, 96 k-points, 1 k-point for the optics, 17 empty bands): 12 s on 4 vCPUs (Intel Xeon).", "Together these used 7.1 vCPU-minutes."]}}